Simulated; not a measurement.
{"formula": "In2Se3", "space_group": "Imm2", "property": "point defect", "of": {"defect": "Zr on In's site"}, "method": {"name": "r²SCAN+rVV10 supercell at one k-point, searched from several starting structures in PBEsol, corrected for its size, and set against HSE06's band edges", "program": "VASP 6.6.1, with our DFT code for the band edges and the permittivity, and pydefect 0.10.1 for the correction"}, "notes": ["Charges from +1 to −1 were calculated, in a supercell of 50 atoms whose images lie 12.3 Å apart. There, at one mean-value k-point, away from Γ, VASP relaxed 13 defect structures with PBEsol, and then, with r²SCAN+rVV10, the best at each charge that the defect held. A relaxation stops, often at its first step in the second functional, once it is predicted to gain under 4 meV more in the first or 8 meV in the second, and that gain is counted. One that runs out of steps may have up to 50 meV left. The size correction (after Kumagai and Oba) uses a static permittivity of 9.5 to 16.2 by axis.", "Where Zr has a partly filled d or f shell, its levels are less sure, since r²SCAN misplaces such a shell.", "Only the nearest neighbours are listed, so longer bonds may be left out."], "caution": "The crystal's structure or ground state is in some doubt; see the notes after the results.", "values": {"host_band_gap_eV": 1.13, "stable_charges": [1, 0], "transition_levels": [{"charges": "+1/0", "above_valence_band_eV": 1.12, "below_conduction_band_eV": 0.01, "kind": "shallow donor"}], "formation_energy_with_fermi_level_at_valence_band_top_eV": {"+1": 0.98, "0": 2.1, "-1": 3.64}, "formation_energy_with_fermi_level_in_mid_gap_eV": 1.54, "growth_for_these_energies": {"favours_the_defect": "most", "chemical_potentials_from_elements_at_0_K_eV": {"Zr": -3.58, "In": -0.8}, "in_equilibrium_with": ["solid In₁₁Se₁₆ (structure by analogy)", "solid ZrSe₂ from the Materials Project"]}}, "structure": {"cell": {"a": 4.084, "b": 12.31, "c": 5.777}, "sites": [["In", "4d", 0, 0.1584, 0], ["Se", "2a", 0, 0, 0.2767], ["Se", "4d", 0, 0.3473, 0.2102]], "relaxed_in": "r²SCAN+rVV10", "starting_structure": "a guess, made by putting other elements into another crystal's structure, and relaxing or resizing it with learned potentials"}, "ground_state": {"method": "r²SCAN+rVV10", "program": "our DFT code", "energy_above_hull_meV_per_atom": 14, "magnetic_order": "none"}, "notes_on_the_results": {"notes": ["Aligned by the mean electrostatic potential, HSE06's valence-band top lies 0.32 eV below r²SCAN+rVV10's, and its conduction-band bottom 0.19 eV above r²SCAN+rVV10's, whose gap is 0.62 eV with the supercell's settings. Unless it is said below, a deep level stays put while those edges move, so its depth changes by that edge's shift.", "The level (+1/0) is shallow: no deeper state of its electron was found by a search that began in PBEsol, and a hydrogen-like model with a calculated band mass of 0.15 free-electron masses binds it by roughly 0.015 eV. No negative state was found to be stable in the gap (though the crossing (+1/−1) lies only 0.20 eV inside the conduction band).", "At a charge of +1, it has 4 Se at 2.48 to 2.60 Å, where In had 4 Se at 2.52 to 2.64 Å.", "At a charge of −1 it or the atoms near it can rearrange, but the best such structure that was found misses being stable by 0.41 eV where it comes nearest: it has 5 Se at 2.52 to 2.83 Å, where In had 4 Se at 2.52 to 2.64 Å, and lies 0.6 Å off the site, and one Se atom has moved 1.6 Å towards the defect's site.", "The remaining notes are on the crystal's structure and ground state.", "The crystal lies 14 meV per atom above another structure of this formula, one built by analogy with a form of In₂S₃, in space group I4_1/amd.", "Another structure of this formula, a measured one (COD 2106380) in space group P6_1, lies 10 meV per atom below the crystal.", "At its size, the gap in r²SCAN+rVV10 is typically 20 to 40% too narrow, by our tests, and can be under half the real one."], "on_the_method": {"known_error": "Twenty donors' levels were 0.15 eV from measured ones on average, but the seven deeper than 0.1 eV were 0.4 off and the worst 1.4; formation energies were 0.5 eV off for Schottky and Frenkel pairs, nearly all in halides, and a like calculation of neutral oxygen vacancies was 0.8 eV off."}}, "run_times": {"this_property": ["Our DFT code, r²SCAN single point, 2 runs (5 atoms): 4 s (64 k-points) and 12 s (243 k-points) on 4 vCPUs.", "Our DFT code, r²SCAN single point with band energies, 2 runs (5 atoms, 144 k-points): 8 s (bands at 8 k-points) and 21 s (bands at 163 k-points) on 4 vCPUs.", "Our DFT code, HSE06 single point with band energies (5 atoms, 135 k-points, bands at 1 k-point): 65 s on 16 vCPUs (Intel Xeon).", "Our DFT code, r²SCAN single point with band energies (5 atoms, 135 k-points, bands at 4 k-points): 9 s on 4 vCPUs (Intel Xeon).", "Our DFT code, r²SCAN DFPT Γ-point phonons, permittivity and Born charges with their ground state (5 atoms, 243 k-points, further k-points of its own for the field's response): 67 s on 16 vCPUs (Intel Xeon).", "pydefect, finite-size charge corrections, 20 runs: 2 to 4 s each on 4 vCPUs, summing to 48 s.", "Its runs, timed or not, include those on the perfect crystal, and any on an element, but not those behind its hull of competing phases."]}}